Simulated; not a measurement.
{"formula": "Y6RhCu5", "space_group": "Cmmm", "property": "optical response and colour of a metal", "method": {"name": "r²SCAN", "program": "dft", "known_error": "In our tests on 21 metals, its reflectance near 633 nm missed the measured one by 4 percentage points in the median, but by 19 to 28 in copper, TiN and AuAl₂, and in an earlier test by 38 in VN."}, "notes": ["The spectrum is that of independent particles, without local fields or spin–orbit coupling. The free electrons' damping isn't calculated, but taken as 0.1 eV. The transitions between bands are smeared by 0.1 eV, and their lifetimes, which would smooth peaks and dips, are left out.", "A reflectance is a flat surface's at normal incidence, and the colour is that of its mirror reflection in daylight. They and ε are means over polarisations. The film is free-standing and has that mean ε, and the sunlight is AM1.5G. The sphere is far smaller than the wavelength, and a value for a range is a mean over photon energy.", "r²SCAN puts the filled d bands of Cu too high, so any transitions from them begin too low, in a true metal by some tenths of an eV.", "The lowest plasmon is taken as the first energy at which ε₁ rises through zero with an ε₂ under 2, or under 5 if that zero is sharp. The strongest peak of energy loss can lie far higher. Over 8 eV ε₁ often grazes zero, so the plasmon can be many eV wide, and another zero could have counted. Its energy hasn't been tested against measurement."], "values": {"unscreened_plasma_energy_of_free_electrons_eV": 4.32, "least_unscreened_plasma_energy_over_polarisations_eV": 4.23, "polarisation_of_plasmon_and_onset": "none, as they are those of the mean ε", "lowest_plasmon_eV": 12.05, "interband_onset_eV": null, "reflectance_percent": {"450 nm": 35, "550 nm": 39, "633 nm": 49, "650 nm": 53}, "permittivity_at_633_nm": {"ε1": -3.3, "ε2": 6.8}, "interband_ε2": {"0.5 eV": 73, "0.75 eV": 34, "1 eV": 22, "1.25 eV": 14, "1.5 eV": 9.9, "2 eV": 6.7, "3 eV": 7.7, "5 eV": 10}, "plasmonic_quality_−ε1/ε2_at_633_nm": 0.49, "colour_CIELAB": {"L*": 70, "a*": 5, "b*": 7, "C*": 8}, "sunlight_absorbed_by_an_opaque_piece_percent": 39, "daylight_through_a_10_nm_film_percent": 49, "width_of_hyperbolic_range_eV": 0.0, "absorption_of_a_small_sphere_in_water_um2_per_um3": {"400 to 700 nm": 28, "700 to 1350 nm": 7.2}, "mean_interband_ε2_from_800_to_2500_nm": 26}, "structure": {"cell": {"a": 4.883, "b": 14.669, "c": 6.914}, "sites": [["Y", "4k", 0, 0, 0.2464], ["Y", "8n", 0, 0.3348, 0.2488], ["Rh", "2b", 0.5, 0, 0], ["Cu", "2c", 0.5, 0, 0.5], ["Cu", "4i", 0, 0.1688, 0], ["Cu", "4j", 0, 0.1643, 0.5]], "relaxed_in": "r²SCAN", "starting_structure": "a calculated one from the Alexandria database"}, "ground_state": {"method": "r²SCAN", "program": "dft", "energy_above_hull_meV_per_atom": 23, "magnetic_order": "none"}, "notes_on_the_results": {"notes": ["The free electrons' plasma energy is 4.32 eV (4.4 along a, 4.2 along b and 4.3 along c). The mean ε₁ first rises through zero at 2.31 eV, but with an ε₂ of 7.8 that is too damped to count as a plasmon. The lowest zero that is sharp, or has little loss, is the plasmon at 12.05 eV.", "Up to 8 eV, the mean ε₂ of the transitions between bands has a local peak of 11 at 4.4 eV. It is already over 1 at 0.3 eV, the lowest energy that is looked at, so no onset is given. A clear window, in which it stays under 1 just above the plasmon, is looked for only where the plasmon lies under 5 eV.", "At 633 nm, depending on the polarisation, it reflects 47% along a, 51% along b and 50% along c, a contrast of 3 points by the unrounded values.", "The absorption of a small sphere of it in water has no strong, clear peak between 0.5 and 5 eV. The sphere's plasmon needs ε₁ near −3.5 and a small ε₂.", "From 2.24 eV to 2.36 eV, ε₁ is negative for one polarisation and positive for another. But to count as hyperbolic it has to be larger in size than ε₂ in both, and no such range is 0.05 eV wide. Within that stretch it comes nearest at 2.31 eV, where ε is 0.32 + 8.5i along a, 0.02 + 7.7i along b and −0.27 + 7.4i along c."]}, "run_times": {"this_property": ["r²SCAN single point with independent-particle optics (12 atoms, 270 k-points, 135-point k-mesh for the optics, 197 bands, k·p interpolation between the k-points): 2.7 min on 4 vCPUs (AMD EPYC)."]}}